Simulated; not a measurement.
{"formula": "Sc2Zn3In", "space_group": "Fmmm", "property": "orbital make-up of the electronic states", "method": {"name": "r²SCAN, with Löwdin's projections of the states", "program": "our DFT code", "known_error": "In our tests on 61 crystals, our DFT code and VASP agreed within 0.05 eV on a centre and 1 point on a share nine times in ten, but another choice of orbitals often changes a share by 10 to 60% of itself, and typically moves a centre by 0.1 eV, or by 0.3 for an early metal's d and 0.7 for a metal's p."}, "notes": ["Our DFT code projects the states on free atoms' orbitals, made orthogonal by Löwdin's method, and our own script averages over energy, so counts and shares are approximate.", "A shell's centre is the mean energy of the middle 80% of its filled states, over all its element's atoms, and its marks are the means around their 10% and 90% points. Its count includes its share of the bonds, so a formally empty shell has one too.", "In our tests against measurement (in arXiv:1505.05245 and arXiv:2007.11150), r²SCAN put the d states of Zn and Cd 1.6 to 3.2 eV too high.", "Energies are from the Fermi level, and states are counted down to −17 eV. A shell may have gaps between its marks, so its centre is a mean and needn't be a level. Weight in a distant band can pull a mark far out, and the centre too.", "Densities of states are of both spins, and are converged to about 5%, except beside narrow peaks and in dips. Those at the Fermi level are averaged over about 0.1 eV, so beside a steep edge they take in its tail.", "The rest of the states lies in shells that aren't named, such as most elements' outer s, or in no orbital, as between the atoms. Most metals' empty p shells aren't projected on, so their neighbours' counts and shares take in part of that weight.", "The d shell of Sc is wide enough to take in part of the neighbours' states, so its weight in the filled states and at the Fermi level can be too high.", "These states are calculated without spin–orbit coupling, which would split In 5p."], "caution": "The crystal's structure or ground state is in some doubt; see the notes after the results.", "values": {"filled_shells": {"Sc 3d": {"electrons_per_atom": 2.1, "centre_eV": -1.59, "lower_mark_eV": -5.3, "upper_mark_eV": -0.2}, "Zn 3d": {"electrons_per_atom": 9.9, "centre_eV": -7.39, "lower_mark_eV": -7.8, "upper_mark_eV": -7.0}, "In 5s": {"electrons_per_atom": 1.4, "centre_eV": -6.22, "lower_mark_eV": -8.4, "upper_mark_eV": -2.8}, "In 5p": {"electrons_per_atom": 3.2, "centre_eV": -2.6, "lower_mark_eV": -6.2, "upper_mark_eV": -0.7}}, "states_at_the_fermi_level_per_eV_per_atom": 0.5, "mean_states_per_eV_per_atom_in_ranges_from_the_fermi_level": {"−1.5 to 0 eV": 0.56, "−0.3 to 0 eV": 0.55, "0 to 0.3 eV": 0.51, "0 to 1.5 eV": 0.48}, "shares_at_the_fermi_level_percent": {"Sc 3d": 67, "In 5p": 11, "Zn 3d": 1, "the rest": 21}, "states_at_the_fermi_level_per_eV_per_atom_of_its_element": {"Sc 3d": 0.99, "Zn 3d": 0.013, "In 5s": 0.008, "In 5p": 0.33}}, "structure": {"cell": {"a": 6.476, "b": 8.898, "c": 15.395}, "sites": [["Sc", "8f", 0.25, 0.25, 0.25], ["Sc", "8g", 0.245, 0, 0], ["Zn", "8i", 0, 0, 0.1616], ["Zn", "16m", 0, 0.2425, 0.0804], ["In", "8i", 0, 0, 0.3343]], "relaxed_in": "r²SCAN", "starting_structure": "a calculated one from the Alexandria database"}, "ground_state": {"method": "r²SCAN", "program": "our DFT code", "energy_above_hull_meV_per_atom": 24, "magnetic_order": "ferromagnetic"}, "notes_on_the_results": {"notes": ["Within 1.5 eV of the Fermi level the density of states, per eV and atom and averaged over about 0.1 eV, is highest (0.73) at −1.05 eV. Within 1.5 eV of the Fermi level it is lowest (0.37) at +1.10 eV.", "The remaining notes are on the crystal's structure and ground state.", "DFT often gives a metal weak moments that the real one lacks, so this one's may not be real."]}, "run_times": {"this_property": ["Our DFT code, r²SCAN single point with density of states (12 atoms, 7×7×7 k-mesh, 13×13×13 k-mesh for the density of states, spin-polarised): 89 s on 16 vCPUs (AMD EPYC)."]}}